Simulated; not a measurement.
{"formula": "BaScOsO6", "space_group": "P312", "property": "orbital make-up of the electronic states", "method": {"name": "r²SCAN, with Löwdin's projections of the states", "program": "our DFT code", "known_error": "In our tests on 61 crystals, our DFT code and VASP agreed within 0.05 eV on a centre and 1 point on a share nine times in ten, but another choice of orbitals often changes a share by 10 to 60% of itself, and typically moves a centre by 0.1 eV, or by 0.3 for an early metal's d and 0.7 for a metal's p."}, "notes": ["Our DFT code projects the states on free atoms' orbitals, made orthogonal by Löwdin's method, and our own script averages over energy, so counts and shares are approximate.", "A shell's centre is the mean energy of the middle 80% of its filled states, over all its element's atoms, and its marks are the means around their 10% and 90% points. Its count includes its share of the bonds, so a formally empty shell has one too.", "What a shell has below the lowest energy that is counted, as in the 2s bands of N, O and F, is left out, so its count can be short.", "Energies are from the Fermi level, and states are counted down to −12 eV, or −17 for Ba 5p. A shell may have gaps between its marks, so its centre is a mean and needn't be a level. Weight in a distant band can pull a mark far out, and the centre too.", "Densities of states are of both spins, and are converged to about 5%, except beside narrow peaks and in dips. Those at the Fermi level are averaged over about 0.1 eV, so beside a steep edge they take in its tail.", "The rest of the states lies in shells that aren't named, such as most elements' outer s, or in no orbital, as between the atoms. Most metals' empty p shells aren't projected on, so their neighbours' counts and shares take in part of that weight.", "The empty d shell of Ba is projected on for the shares, and not for the counts.", "The d shells of Ba and Sc are wide enough to take in part of the neighbours' states, so their weight in the filled states and at the Fermi level can be too high.", "These states are calculated without spin–orbit coupling, which would split Ba 5p and Os 5d.", "The remaining notes are on the crystal's structure and ground state.", "Without a U, r²SCAN can turn an insulating oxide or halide with moments into a metal.", "The magnetic orders were compared without spin–orbit coupling, which is strong on Os, and can change which is lowest.", "r²SCAN can give a metal moments that are too large, or that the real one lacks, and can choose the wrong order."], "caution": "The crystal's structure or ground state is in some doubt; see the notes after the results.", "structure": {"cell": {"a": 5.348, "c": 5.632}, "sites": [["Ba", "1a", 0, 0, 0], ["Sc", "1d", "1/3", "2/3", 0.5], ["Os", "1f", "2/3", "1/3", 0.5], ["O", "6l", 0.3997, 0.028, 0.6924]], "relaxed_in": "r²SCAN", "starting_structure": "a calculated one from the Alexandria database"}, "values": {"filled_shells": {"Ba 5p": {"electrons_per_atom": 5.9, "centre_eV": -11.79, "lower_mark_eV": -11.9, "upper_mark_eV": -10.9}, "Sc 3d": {"electrons_per_atom": 1.2, "centre_eV": -4.11, "lower_mark_eV": -6.8, "upper_mark_eV": -2.4}, "Os 5d": {"electrons_per_atom": 4.8, "centre_eV": -6.55, "lower_mark_eV": -7.0, "upper_mark_eV": -2.8}, "O 2p": {"electrons_per_atom": 4.9, "centre_eV": -3.69, "lower_mark_eV": -6.7, "upper_mark_eV": -2.1}}, "states_at_the_fermi_level_per_eV_per_atom": 0.34, "mean_states_per_eV_per_atom_in_ranges_from_the_fermi_level": {"−1.5 to 0 eV": 0.073, "−0.3 to 0 eV": 0.32, "0 to 0.3 eV": 0.43, "0 to 1.5 eV": 0.37}, "shares_at_the_fermi_level_percent": {"O 2p": 46, "Os 5d": 45, "Sc 3d": 4, "Ba 5d": 2, "the rest": 3}, "states_at_the_fermi_level_per_eV_per_atom_of_its_element": {"Ba 5d": 0.059, "Sc 3d": 0.11, "Os 5d": 1.37, "O 2p": 0.23}}, "ground_state": {"method": "r²SCAN", "program": "our DFT code", "energy_above_hull_meV_per_atom": 53, "magnetic_order": "ferromagnetic", "kind_of_order_is_decided_in_this_method": false}, "notes_on_the_results": {"notes": ["Within 1.5 eV of the Fermi level the density of states, per eV and atom and averaged over about 0.1 eV, is highest (0.67) at +0.40 eV. It stays above half of that from −0.18 to +0.97 eV. Unaveraged, it is under 0.002, as in a gap or a very light band, from about −1.67 to −0.57 eV.", "The remaining notes are on the crystal's structure and ground state.", "The magnetic order is undecided, since the lowest states are too close to rank with confidence.", "The Os ions lie on a symmetry axis and, by a rough count from the net moment, may have their d level partly filled. Uniform strains that split it led to no clearly lower state, but no run started from a Jahn–Teller distortion that alternates from ion to ion. So r²SCAN could have missed a gap that needs such a distortion, or an order of the orbitals or charges."]}, "run_times": {"this_property": ["Our DFT code, r²SCAN single point with density of states, 2 runs (9 atoms, 448 k-points, 2,352-point k-mesh for the density of states, spin-polarised): 29 to 64 s each on 16 vCPUs.", "Of these, the runs added for the analysis of the shells (methods run: r²SCAN) used 17 vCPU-minutes.", "Of these, the runs added for the analysis of the Fermi level (methods run: r²SCAN) used 7.7 vCPU-minutes.", "A calculation may also rest on runs that weren't added for it."]}}